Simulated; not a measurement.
{"material": "amorphous Hf₆₃Lu₁₉Zr₁₀Ta₈ oxide", "family": "amorphous high-κ oxides", "design": {"base": "Hf", "second": "Lu", "second_percent": 19, "third": "Ta", "third_percent": 8, "fourth": "Zr", "fourth_percent": 10, "nitrogen": 0}, "nominal_atomic_percent": {"Hf": 21.39, "Lu": 6.45, "O": 66.04, "Ta": 2.72, "Zr": 3.4}, "method": "The learned potential PET-MAD-S 1.6 cooled 6 melts of about 100 atoms (starting temperature 4000 to 4400 K) at 88 to 290 K/ps, with its pressure corrected to DFT's, to 45% of their starting temperature, and then to 300 K in a few ps. r²SCAN+rVV10 then relaxed each glass's atoms and volume at 0 K. Springs kept the hot anions from pairing. So fast a quench leaves more disorder than a real glass has, and the composition may really crystallise or unmix. VASP then calculated the cells in r²SCAN+rVV10 at one k-point, without spin. A cell counts as relaxed if no force is over 0.15 eV/Å. A learned potential proposes how the ions follow a strain or a field, and directions in which it slides are pinned. That can leave one cell's modulus a fifth too high. The moduli are Voigt's averages, an upper bound. Neighbours are counted within 1.32 times the cation's usual distance to its three nearest anions, and their means are over the cations. The mean bond length averages each kind of bond's median. The formation energy is from the elements' crystals and molecules, whose runs had their own cutoff and k-meshes, with no correction. The electrons' responses are plain r²SCAN's. The spectrum is of independent electrons on a finer mesh, with the empty bands raised by HSE06's shift. Tauc's line is fitted where α is 30,000 to 200,000 per cm, and no gap is given where it ends well below the cells' lowest transitions. The index is at 633 nm, from ε∞ in a finite field, with that spectrum's dispersion.", "check_against_measurements": {"summary": "Against measurements on dense films and bulk glasses of oxides and oxynitrides, this method's mean error, and its root-mean-square error in a change, were: density 1% low and 5% (45 cases); Young's modulus 18% low and 21% (29 cases); index 1% high and 3% (34 cases); dielectric constant κ 3% low and 37% (76 cases); Tauc gap 13% low and 23% (31 cases, and 1 with no value). Over amorphous materials of all sorts, they were 1% high and 2% for 50 bond lengths, and 1% high and 13% for 53 coordination numbers. No formation energy or thermal conductivity was compared.", "properties": {"density": {"bar": "met", "least_change_taken_as_resolved": "12%"}, "Young's modulus": {"bar": "missed, with an error in a change of 21% (23% among films), against a bar of 11% and 64% for predicting no change", "least_change_taken_as_resolved": "26%"}, "refractive index": {"bar": "missed, with an error in a change of 4.1% among films, against a bar of 3.5% and 19% for predicting no change", "least_change_taken_as_resolved": "7%"}, "dielectric constant κ": {"bar": "missed, with an error in a change of 37% (45% among films), against a bar of 15% and 90% for predicting no change", "least_change_taken_as_resolved": "57%"}, "Tauc gap": {"bar": "missed, with an error in a change of 23%, against a bar of 9% and 39% for predicting no change", "least_change_taken_as_resolved": "26%"}, "mean bond length": {"bar": "missed, with an error in a change of 2.7% among films, against a bar of 2% and 22% for predicting no change", "least_change_taken_as_resolved": "4%"}, "mean coordination number": {"bar": "missed, with an error in a change of 13% (15% among films), against a bar of 10% and 69% for predicting no change", "least_change_taken_as_resolved": "17%"}}}, "density_g_per_cm3": {"mean": 8.837, "standard_error": 0.095, "cells": 6}, "youngs_modulus_gpa": {"mean": 128.821, "standard_error": 8.401, "cells": 6}, "refractive_index": {"mean": 2.077, "standard_error": 0.014, "cells": 4}, "static_dielectric_constant": {"mean": 17.467, "standard_error": 0.843, "cells": 4}, "tauc_gap_ev": {"mean": 5.186, "standard_error": 0.076, "cells": 4}, "mean_coordination": {"mean": 6.281, "standard_error": 0.1, "cells": 6}, "mean_bond_length_angstrom": {"mean": 2.121, "standard_error": 0.006, "cells": 6}, "formation_energy_ev_per_atom": {"mean": -3.667, "standard_error": 0.009, "cells": 6}, "reuss_lower_bound_on_youngs_modulus_gpa": 118.101, "neighbours": {"Hf": {"O": {"number": 6.25, "median_distance_angstrom": 2.094}}, "Lu": {"O": {"number": 6.474, "median_distance_angstrom": 2.252}}, "O": {"Hf": {"number": 2.025, "median_distance_angstrom": 2.094}, "Lu": {"number": 0.623, "median_distance_angstrom": 2.252}, "Ta": {"number": 0.23, "median_distance_angstrom": 1.985}, "Zr": {"number": 0.349, "median_distance_angstrom": 2.13}}, "Ta": {"O": {"number": 5.688, "median_distance_angstrom": 1.985}}, "Zr": {"O": {"number": 6.571, "median_distance_angstrom": 2.13}}}, "spectrum": {"note": "Near and below the gap it includes the defect states that so fast a quench leaves.", "photon_energy_ev": [4.2, 4.7, 5.2, 5.7, 6.2, 6.7, 7.2, 7.7, 8.2], "epsilon_2": [0.0, 0.0, 0.032, 0.333, 1.13, 2.348, 3.65, 4.632, 5.198]}, "notes_on_the_results": {"remarks": ["1 of the 6 melts showed Bragg peaks at first, and ended amorphous only when cooled again, faster.", "HSE06's highest filled and lowest empty levels at Γ, which may be a defect's, lie 5.16, 5.18, 5.01, 4.93 eV apart in the cells. It puts the six levels on each side of the gap 1.13 eV further apart, on average, than r²SCAN does.", "Tauc's line is fitted to the cells' mean r²SCAN spectrum of independent electrons, raised by that much, where α is 30,000 to 200,000 cm⁻¹. α first reaches 10,000 cm⁻¹ at 5.40 eV and 100,000 cm⁻¹ at 6.05 eV.", "The cells' own indices are 2.065, 2.071, 2.053, 2.118, and those cells' mean density is 8.852 g/cm³."]}, "run_times": ["melt and quench on the learned potential PET-MAD-S 1.6 (with VASP's single points, to correct its pressure), 6 runs (97 to 103 atoms): 6,961 to 12,573 s each on 4 vCPUs (AMD EPYC).", "r²SCAN+rVV10 relaxation in VASP, 6 runs (97 to 103 atoms): 1,513 to 3,397 s each on 16 vCPUs (AMD EPYC, Intel Xeon).", "r²SCAN response to a field in VASP, 4 runs (97 to 103 atoms): 2,583 to 4,233 s each on 16 vCPUs (AMD EPYC).", "r²SCAN+rVV10 force constants in VASP, 4 runs (97 to 103 atoms): 841 to 1,704 s each on 16 vCPUs (AMD EPYC).", "r²SCAN+rVV10 elastic constants in VASP, 6 runs (97 to 103 atoms): 1,277 to 2,294 s each on 16 vCPUs (AMD EPYC, Intel Xeon).", "HSE06 levels in VASP, 4 runs (97 to 103 atoms): 451 to 642 s each on 16 vCPUs (AMD EPYC, Intel Xeon).", "r²SCAN optical spectrum in VASP, 4 runs (97 to 103 atoms): 885 to 1,385 s each on 16 vCPUs (AMD EPYC, Intel Xeon)."]}